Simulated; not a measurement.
{"formula": "ScTi4Ni5", "space_group": "P4/mmm", "property": "relaxed structure and formation energy", "method": {"name": "r²SCAN", "program": "dft", "known_error": "On magnetic metals in our tests, it missed measured formation enthalpies by 0.08 eV per atom and volumes by 2% on average. Its competing phases and elements may have used any of our builds. Put on one zero, their energies agreed within 0.13 meV per atom in nine of ten, but about one magnetic run in fifty ended in another state."}, "notes": ["A learned potential took the relaxation's first steps, and DFT finished it. No distortion of lower symmetry was looked for, except any that an order of spins or orbitals brings, so the crystal may be unstable against one.", "The hull is built from a list of measured and predicted phases of these elements, in the same method. Most of those were relaxed by a learned potential and then loosely by DFT, which in a few left the potential's cell as it was.", "In our tests the cohesive energies of 22 transition metals missed by 0.4 eV per atom on average, and a compound carries its elements' errors in proportion.", "The states at the Fermi level are averaged over about 0.1 eV.", "A label such as Ti1 counts that element's sites, in the structure's order.", "The formation energy is relative to hcp Sc (ferromagnetic in r²SCAN, unlike the real metal; the moments lower that metal by about 40 meV per Sc atom), ω-Ti (lower in r²SCAN than its usual form) and ferromagnetic fcc Ni.", "Our list of phases has no other structure of this formula, so none was compared."], "caution": "Some of these results are doubtful; see the notes after them.", "structure": {"cell": {"a": 3.052, "c": 14.931}, "sites": [["Sc", "1a", 0, 0, 0], ["Ti", "2g", 0, 0, 0.2086], ["Ti", "2g", 0, 0, 0.4037], ["Ni", "1d", 0.5, 0.5, 0.5], ["Ni", "2h", 0.5, 0.5, 0.1252], ["Ni", "2h", 0.5, 0.5, 0.3094]], "relaxed_in": "r²SCAN", "before_relaxation": {"source": "a calculated one from the Alexandria database", "space_group": "P4/mmm", "cell": {"a": 3.066, "c": 15.035}, "sites": [["Sc", "1a", 0, 0, 0], ["Ti", "2g", 0, 0, 0.2087], ["Ti", "2g", 0, 0, 0.4041], ["Ni", "1d", 0.5, 0.5, 0.5], ["Ni", "2h", 0.5, 0.5, 0.1213], ["Ni", "2h", 0.5, 0.5, 0.3068]]}}, "values": {"formation_energy_eV_per_atom": -0.372, "energy_above_hull_meV_per_atom": 46, "cohesive_energy_eV_per_atom": 4.97, "band_gap_eV": 0.0, "states_at_fermi_level_per_eV_per_atom": 0.85, "unenhanced_sommerfeld_coefficient_mJ_per_K2_per_mol_of_atoms": 2.01, "density_g_per_cm3": 6.32, "volume_Å3_per_atom": 13.91, "magnetic_order": "antiferromagnetic", "kind_of_order_is_decided_in_this_method": true, "net_moment_μB_per_formula_unit": 0.0, "dimensions_of_bonding": 3, "is_polar": false, "nearest_neighbours_Å": {"Ti–Ni": 2.49, "Sc–Ni": 2.86}, "neighbours": {"Sc": "8 Ni at 2.86 Å, 4 Sc at 3.05 Å and 2 Ti at 3.12 Å", "Ti1": "8 Ni (4 at 2.49 and 4 at 2.63 Å), 5 Ti (1 at 2.91 and 4 at 3.05 Å) and 1 Sc at 3.12 Å", "Ti2": "8 Ni (4 at 2.58 and 4 at 2.59 Å) and 6 Ti (1 at 2.88, 1 at 2.91 and 4 at 3.05 Å)", "Ni1": "8 Ti at 2.59 Å and 6 Ni (2 at 2.85 and 4 at 3.05 Å)", "Ni2": "4 Ti at 2.49 Å, 5 Ni (1 at 2.75 and 4 at 3.05 Å) and 4 Sc at 2.86 Å", "Ni3": "8 Ti (4 at 2.58 and 4 at 2.63 Å) and 6 Ni (1 at 2.75, 1 at 2.85 and 4 at 3.05 Å)"}, "lowest_mixture_of_other_formulas": [{"formula": "TiNi", "space_group": "Cmcm", "share_of_atoms": 0.7, "formation_energy_eV_per_atom": -0.4, "structure_is_from": "the Materials Project"}, {"formula": "Sc2TiNi3", "space_group": "Immm", "share_of_atoms": 0.3, "formation_energy_eV_per_atom": -0.458, "structure_is_by_analogy": true}], "energy_above_that_mixture_meV_per_atom": 46}, "notes_on_the_results": {"notes": ["The relaxed crystal is itself among the listed phases, one from Alexandria.", "Only some starts reach its moments, and DFT often gives such a metal moments that the real one lacks, so this one's may not be real."]}, "run_times": {"relaxation_and_ground_state": ["The learned potential PET-OMat, first guess at the structure, which DFT may not use (10 atoms): 12 s on 4 vCPUs (AMD EPYC).", "r²SCAN single point, 28 runs: from 10 s (10 atoms, 256 k-points, light settings) to 78 s (20 atoms, 128 k-points, spin-polarised, light settings) on 4 vCPUs (AMD EPYC), summing to 14 min.", "r²SCAN single point, 8 runs (spin-polarised): from 19 s (20 atoms, 128 k-points, light settings) to 77 s (40 atoms, 256 k-points) on 16 vCPUs, summing to 4.8 min.", "r²SCAN relaxation (10 atoms, 288 k-points, 7 steps): 30 s on 4 vCPUs (AMD EPYC).", "r²SCAN relaxation, 5 runs: from 17 s (10 atoms, 288 k-points, spin-polarised, 5 steps) to 2.1 min (40 atoms, 81 k-points, spin-polarised, 8 steps) on 16 vCPUs, summing to 4.2 min.", "r²SCAN single point with band energies (20 atoms, 324 k-points, bands at 91 k-points, spin-polarised): 51 s on 16 vCPUs (AMD EPYC).", "Together these used 3.6 vCPU-hours."]}}